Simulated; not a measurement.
{"formula": "Mg2Al3Ge", "space_group": "R-3m", "property": "plasma frequency and Fermi velocity", "method": {"name": "r²SCAN", "program": "The DFT code and BoltzTraP2 26.3.1", "known_error": "In our tests on 28 metals, its plasma frequencies missed the measured ones by 13% in the median and were mostly too high, most of all in the magnets Fe and FeSn, at 1.7 and 2.6 times the measured."}, "notes": ["BoltzTraP2 interpolated the bands from 1313 irreducible k-points. The sums over the Fermi surface are at 300 K, without spin–orbit coupling. The plasma frequency is Drude's, unscreened. All electrons are taken to have one mean free path λ, which isn't calculated. Correlations that make electrons heavier are left out."], "values": {"plasma_frequency_eV": 7.66, "rms_fermi_velocity_1e5_m_per_s": 10.3, "resistivity_times_mean_free_path_1e-16_ohm_m2": 8.92, "lowest_plasma_frequency_eV": 7.34, "highest_plasma_frequency_eV": 8.26, "resistivity_times_mean_free_path_along_best_axis_1e-16_ohm_m2": 7.74, "resistivity_times_mean_free_path_along_worst_axis_1e-16_ohm_m2": 9.66}, "structure": {"cell": {"a": 5.397, "c": 13.035}, "sites": [["Mg", "6c", 0, 0, 0.3772], ["Al", "9d", 0.5, 0, 0.5], ["Ge", "3a", 0, 0, 0]], "relaxed_in": "r²SCAN", "starting_structure": "a calculated one from the Alexandria database"}, "ground_state": {"method": "r²SCAN", "program": "dft", "energy_above_hull_meV_per_atom": 192, "magnetic_order": "none"}, "notes_on_the_results": {"notes": ["The plasma frequency is 7.34 eV in the ab plane and 8.26 along c, with a root mean square of 7.66. On their own k-mesh, these sums have 0.39 states per eV and atom at the Fermi level.", "The resistivity times λ is 9.66 × 10⁻¹⁶ Ω m² in the ab plane and 7.74 along c, with a harmonic mean of 8.92."]}, "run_times": {"this_property": ["r²SCAN single point with band energies, 2 runs (6 atoms, 432 k-points): 5 s (bands at 85 k-points) and 13 s (bands at 189 k-points) on 4 vCPUs.", "r²SCAN single point with band energies, 5 runs (6 atoms, 432 k-points): from 6 s (bands at 320 k-points) to 14 s (bands at 1,313 k-points) on 16 vCPUs (Intel Xeon), summing to 50 s.", "BoltzTraP2, band interpolation and Boltzmann transport, 4 runs (6 atoms, 5 bands): from 9 s (189 irreducible k-points) to 20 s (1,313 irreducible k-points) on 4 vCPUs, summing to 56 s.", "Together these used 18 vCPU-minutes."]}}